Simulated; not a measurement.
{"formula": "MnNi12Cu3", "space_group": "P4/mmm", "property": "plasma frequency and Fermi velocity", "method": {"name": "r²SCAN", "program": "The DFT code and BoltzTraP2 26.3.1", "known_error": "In our tests on 28 metals, its plasma frequencies missed the measured ones by 13% in the median and were mostly too high, most of all in the magnets Fe and FeSn, at 1.7 and 2.6 times the measured."}, "notes": ["BoltzTraP2 interpolated the bands from 5103 irreducible k-points. The sums over the Fermi surface are at 300 K, without spin–orbit coupling. The plasma frequency is Drude's, unscreened. All electrons are taken to have one mean free path λ, which isn't calculated. Correlations that make electrons heavier are left out.", "These are the figures of the magnetic order that is given, and can change much with that order.", "The remaining notes are on the crystal's structure and ground state.", "r²SCAN can give a metal moments that are too large, or that the real one lacks, and can choose the wrong order."], "caution": "The crystal's structure or ground state is in some doubt; see the notes after the results.", "structure": {"cell": {"a": 3.51, "c": 14.04}, "sites": [["Mn", "1a", 0, 0, 0], ["Ni", "1c", 0.5, 0.5, 0], ["Ni", "1d", 0.5, 0.5, 0.5], ["Ni", "2h", 0.5, 0.5, 0.2514], ["Ni", "4i", 0, 0.5, 0.1276], ["Ni", "4i", 0, 0.5, 0.3761], ["Cu", "1b", 0, 0, 0.5], ["Cu", "2g", 0, 0, 0.2524]], "relaxed_in": "r²SCAN", "starting_structure": "a calculated one from the Alexandria database"}, "values": {"plasma_frequency_eV": 4.95, "rms_fermi_velocity_1e5_m_per_s": 3.62, "resistivity_times_mean_free_path_1e-16_ohm_m2": 9.69, "lowest_plasma_frequency_eV": 4.75, "highest_plasma_frequency_eV": 5.04, "resistivity_times_mean_free_path_along_best_axis_1e-16_ohm_m2": 9.1, "resistivity_times_mean_free_path_along_worst_axis_1e-16_ohm_m2": 11.1, "spin_polarisation_of_current_percent": 47}, "ground_state": {"method": "r²SCAN", "program": "dft", "energy_above_hull_meV_per_atom": 42, "magnetic_order": "ferromagnetic", "kind_of_order_is_decided_in_this_method": false}, "notes_on_the_results": {"notes": ["The plasma frequency is 5.04 eV in the ab plane and 4.75 along c, with a root mean square of 4.95.", "The resistivity times λ is 9.10 × 10⁻¹⁶ Ω m² in the ab plane and 11.1 along c, with a harmonic mean of 9.69.", "The mean plasma frequency is 4.24 eV for the majority spin and 2.54 eV for the minority spin, which add in squares. In these sums the two spins have 0.13 and 0.64 states per eV and atom, with root-mean-square velocities of 7.47 and 2.04 × 10⁵ m/s. With one relaxation time, the current's spin polarisation is 47%, in favour of the majority spin.", "The remaining notes are on the crystal's structure and ground state.", "The magnetic order is undecided, since the lowest states are too close to rank with confidence."]}, "run_times": {"this_property": ["r²SCAN single point with band energies, 47 runs (16 atoms, 1,200 k-points, spin-polarised): from 43 s (bands at 243 k-points) to 4.0 min (bands at 160 k-points) on 16 vCPUs, summing to 66 min.", "BoltzTraP2, band interpolation and Boltzmann transport, 5 runs (16 atoms, 34 bands): from 29 s (315 irreducible k-points) to 68 s (1,890 irreducible k-points) on 4 vCPUs (AMD EPYC), summing to 3.4 min.", "BoltzTraP2, band interpolation and Boltzmann transport (16 atoms, 34 bands, 5,103 irreducible k-points): 4.6 min on 32 vCPUs (AMD EPYC).", "Together these used 20 vCPU-hours."]}}